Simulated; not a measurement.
{"material": "amorphous Ge₁₉Ga₁₁Te₅₈Se₁₂", "family": "selector and phase-change alloys", "design": {"base": "Te", "second": "Ge", "second_percent": 19, "third": "Ga", "third_percent": 11, "fourth": "Se", "fourth_percent": 12}, "nominal_atomic_percent": {"Ga": 11.0, "Ge": 19.0, "Se": 12.0, "Te": 58.0}, "method": "One cell of this glass, which learned potentials quenched from the melt and DFT then relaxed. One cell's values scatter about the glass's. The melts were cooled under a load, which was chosen to bring six trial glasses near their measured densities. So fast a quench leaves more disorder than a real glass has, and the composition may really crystallise or unmix. VASP then calculated the cells in r²SCAN+rVV10 at one k-point, without spin. A cell counts as relaxed if no force is over 0.15 eV/Å. A learned potential proposes how the ions follow a strain or a field, and directions in which it slides are pinned. That can leave one cell's modulus a fifth too high. The moduli are Voigt's averages, an upper bound. Neighbours are counted within 0.4 Å of the sum of their covalent radii but not across four-membered rings, and their means are over the atoms. The mean bond length averages each kind of bond's median. The formation energy is from the elements' crystals and molecules, whose runs had their own cutoff and k-meshes, with no correction. The electrons' responses are plain r²SCAN's. The spectrum is of independent electrons on a finer mesh, with the empty bands raised by HSE06's shift. Tauc's line is fitted where α is 100,000 to 400,000 per cm. The index is at 1550 nm, from that spectrum alone. The index leaves out the defects' absorption, below the Tauc gap or under 0.25 eV in r²SCAN. A nearly gapless cell's index can be a fifth from the others'.", "check_against_measurements": {"summary": "Against measurements on chalcogenide films and glasses, this method's mean error, and its root-mean-square error in a change, were: density 3% low and 4% (32 cases, and 1 with no value); Young's modulus 14% low and 20% (32 cases); index 7% high and 11% (18 cases); dielectric constant κ 4% high and 24% (8 cases, and 2 with no value); Tauc gap 22% low and 29% (27 cases). Over amorphous materials of all sorts, they were 1% high and 2% for 50 bond lengths, and 1% high and 13% for 53 coordination numbers. Between like materials the Tauc gap did no better than predicting no change. There were too few cases to judge dielectric constant κ. No formation energy or thermal conductivity was compared.", "properties": {"density": {"bar": "met", "least_change_taken_as_resolved": "10%"}, "Young's modulus": {"bar": "missed, with an error in a change of 20%, against a bar of 13% and 44% for predicting no change", "least_change_taken_as_resolved": "22%"}, "refractive index": {"bar": "missed, with an error in a change of 11%, against a bar of 3.5% and 22% for predicting no change", "least_change_taken_as_resolved": "13%"}, "mean bond length": {"bar": "missed, with an error in a change of 2.7% among films, against a bar of 2% and 22% for predicting no change", "least_change_taken_as_resolved": "4%"}, "mean coordination number": {"bar": "missed, with an error in a change of 13% (15% among films), against a bar of 10% and 69% for predicting no change", "least_change_taken_as_resolved": "17%"}}, "failed": {"Tauc gap, between like materials": "an error in a change of 29%, against a bar of 9% and 24% for predicting no change"}}, "atoms_in_the_cell": {"Ga": 10, "Ge": 19, "Se": 12, "Te": 57}, "density_g_per_cm3": 5.243, "youngs_modulus_gpa": 22.568, "mean_coordination": 2.776, "mean_bond_length_angstrom": 2.626, "formation_energy_ev_per_atom": -0.079, "bulk_modulus_gpa": 17.091, "shear_modulus_gpa": 8.816, "failures": [], "structure_from_the_learned_potential": {"cubic_cell_side_angstrom": 14.768, "positions_angstrom": {"Ga": [[1.317, 9.491, 7.018], [3.342, 5.269, 11.581], [12.868, 9.287, 12.135], [0.158, 0.065, 12.902], [3.685, 10.688, 1.239], [12.42, 12.63, 0.066], [1.387, 1.605, 1.097], [5.142, 10.184, 7.559], [14.492, 2.531, 4.724], [12.344, 1.551, 8.42]], "Ge": [[5.492, 4.996, 0.143], [3.881, 6.593, 8.042], [0.862, 11.262, 13.398], [0.209, 6.737, 9.784], [7.928, 13.703, 9.344], [4.973, 13.498, 6.828], [11.39, 8.14, 3.498], [12.82, 2.177, 0.978], [2.798, 12.37, 6.219], [4.326, 7.086, 14.421], [9.088, 2.159, 10.025], [3.176, 7.59, 2.574], [11.237, 5.965, 11.269], [7.217, 1.064, 12.776], [0.623, 6.07, 5.868], [9.387, 3.637, 14.717], [9.663, 11.619, 3.929], [5.341, 13.555, 9.243], [2.899, 0.937, 4.462]], "Se": [[14.516, 8.291, 5.73], [0.881, 5.752, 11.818], [3.385, 10.062, 5.78], [6.549, 11.765, 6.344], [1.957, 14.643, 14.417], [1.958, 9.766, 2.558], [1.543, 1.902, 6.129], [3.285, 2.086, 2.448], [0.288, 9.018, 12.966], [0.061, 12.725, 11.694], [11.112, 3.28, 9.513], [2.158, 6.737, 0.43]], "Te": [[4.073, 0.616, 10.429], [13.459, 8.285, 1.917], [10.435, 12.954, 1.794], [3.209, 6.214, 5.586], [10.8, 3.354, 2.181], [0.786, 11.983, 7.92], [0.048, 3.608, 0.091], [11.559, 10.207, 5.194], [4.755, 7.443, 11.933], [14.16, 0.718, 2.769], [1.984, 13.236, 3.901], [2.23, 8.361, 9.245], [11.198, 3.745, 12.916], [11.347, 5.991, 5.009], [8.12, 1.424, 0.403], [14.648, 11.869, 0.965], [0.005, 0.947, 9.163], [9.353, 8.588, 1.943], [9.184, 9.281, 10.07], [9.099, 11.328, 13.822], [3.963, 4.325, 9.216], [11.645, 11.67, 12.438], [5.294, 14.047, 12.838], [14.705, 4.891, 3.657], [5.456, 4.439, 2.696], [7.125, 3.274, 11.382], [6.138, 7.853, 7.919], [14.596, 4.85, 8.03], [4.829, 12.73, 2.368], [8.381, 3.39, 5.125], [5.516, 8.718, 1.287], [7.43, 10.71, 11.635], [9.269, 14.664, 11.493], [12.094, 2.405, 5.949], [4.154, 3.382, 13.344], [11.352, 0.019, 4.305], [7.927, 5.757, 14.354], [12.052, 13.836, 9.261], [8.239, 1.074, 7.819], [8.682, 6.459, 10.508], [9.85, 12.083, 8.529], [12.947, 8.446, 9.627], [5.311, 0.854, 5.424], [4.314, 11.254, 9.792], [12.313, 0.35, 13.884], [13.848, 11.531, 4.133], [8.033, 5.373, 3.232], [12.439, 6.312, 0.256], [7.818, 9.817, 3.871], [3.423, 11.099, 13.453], [10.939, 7.848, 13.274], [7.948, 4.76, 7.434], [0.155, 2.302, 11.575], [8.881, 13.763, 5.151], [10.108, 6.582, 7.432], [13.326, 13.16, 6.354], [6.761, 12.93, 0.408]]}}, "structure_relaxed_by_dft": {"cubic_cell_side_angstrom": 14.83, "positions_angstrom": {"Ga": [[1.409, 9.458, 7.001], [3.402, 5.329, 11.71], [13.006, 9.334, 12.261], [14.748, 0.082, 12.761], [3.682, 10.84, 1.202], [12.67, 12.626, 0.102], [1.245, 1.702, 1.166], [5.235, 10.214, 7.464], [14.527, 2.507, 4.751], [12.397, 1.415, 8.471]], "Ge": [[5.41, 4.899, 0.261], [4.024, 6.648, 8.065], [1.078, 11.372, 13.287], [0.309, 6.761, 9.841], [7.971, 13.752, 9.325], [5.031, 13.556, 6.833], [11.326, 8.178, 3.515], [12.708, 2.233, 0.942], [2.862, 12.432, 6.225], [4.172, 6.986, 14.757], [9.205, 2.107, 10.123], [2.279, 7.769, 2.626], [11.4, 6.016, 11.344], [7.206, 1.037, 12.789], [0.696, 6.027, 5.928], [9.284, 3.593, 14.792], [9.666, 11.754, 3.947], [5.413, 13.609, 9.253], [2.957, 0.961, 4.426]], "Se": [[14.613, 8.233, 5.805], [0.937, 5.839, 11.898], [3.416, 10.115, 5.7], [6.635, 11.824, 6.315], [1.669, 14.705, 14.432], [1.542, 10.202, 2.148], [1.591, 1.918, 6.094], [3.296, 2.005, 2.319], [0.285, 9.168, 13.343], [0.236, 12.793, 11.579], [11.277, 3.154, 9.699], [1.939, 6.556, 0.509]], "Te": [[4.074, 0.611, 10.399], [13.408, 8.428, 1.969], [10.651, 12.955, 1.818], [3.291, 6.219, 5.617], [10.565, 3.472, 2.268], [0.796, 11.934, 7.864], [14.782, 3.576, 14.812], [11.501, 10.25, 5.241], [4.738, 7.508, 12.301], [14.157, 0.743, 2.754], [2.072, 13.344, 3.948], [2.336, 8.383, 9.262], [11.28, 3.888, 13.167], [11.356, 6.019, 5.013], [8.15, 1.284, 0.372], [0.48, 12.517, 0.814], [0.057, 0.885, 9.117], [9.405, 8.83, 1.857], [9.29, 9.318, 10.204], [9.182, 11.503, 13.902], [4.112, 4.425, 9.342], [11.829, 11.706, 12.546], [5.216, 14.141, 12.812], [14.781, 4.883, 3.7], [5.674, 4.06, 2.732], [7.367, 3.332, 11.523], [6.284, 7.895, 7.777], [14.779, 4.821, 8.129], [4.843, 12.873, 2.327], [8.43, 3.401, 5.249], [4.964, 8.565, 1.857], [7.517, 10.792, 11.721], [9.253, 14.635, 11.523], [12.127, 2.338, 6.006], [4.099, 3.355, 13.427], [11.449, 0.025, 4.319], [7.836, 5.773, 14.574], [12.019, 13.766, 9.263], [8.225, 1.142, 7.91], [8.845, 6.528, 10.575], [9.869, 12.122, 8.461], [13.144, 8.503, 9.749], [5.321, 0.926, 5.525], [4.407, 11.252, 9.724], [12.297, 0.251, 13.937], [13.833, 11.321, 4.101], [8.167, 5.273, 3.15], [12.406, 6.322, 0.305], [7.758, 10.035, 3.703], [3.632, 11.181, 13.422], [11.022, 7.908, 13.33], [8.042, 4.796, 7.532], [0.227, 2.295, 11.496], [8.899, 13.982, 5.073], [10.304, 6.52, 7.54], [13.514, 13.121, 6.222], [6.804, 12.956, 0.318]]}}, "run_times": ["melt and quench on a learned NEP in LAMMPS, and an anneal on PET-MAD-S 1.6, 6 runs (98 to 102 atoms): 867 to 1,553 s each on 4 vCPUs (AMD EPYC, Intel Xeon).", "r²SCAN+rVV10 relaxation in VASP, 6 runs (98 to 102 atoms): 784 to 1,822 s each on 16 vCPUs (AMD EPYC).", "r²SCAN response to a field in VASP, with no result, 2 runs: 93 to 129 s each on 16 vCPUs (AMD EPYC, Intel Xeon).", "r²SCAN+rVV10 elastic constants in VASP, 6 runs (98 to 102 atoms): 916 to 1,782 s each on 16 vCPUs (AMD EPYC, Intel Xeon).", "HSE06 levels in VASP, 4 runs (98 to 102 atoms): 257 to 379 s each on 16 vCPUs (AMD EPYC).", "r²SCAN optical spectrum in VASP, 4 runs (98 to 102 atoms): 720 to 1,036 s each on 16 vCPUs (AMD EPYC, Intel Xeon).", "r²SCAN response to a field in VASP, 2 runs (98 to 102 atoms): 2,437 to 2,774 s each on 16 vCPUs (AMD EPYC, Intel Xeon).", "r²SCAN+rVV10 force constants in VASP, 2 runs (98 to 102 atoms): 765 to 1,527 s each on 16 vCPUs (AMD EPYC)."]}